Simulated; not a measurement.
{"formula": "PtGa2Al", "space_group": "Cmcm", "property": "plasma frequency and Fermi velocity", "method": {"name": "r²SCAN", "program": "The DFT code and BoltzTraP2 26.3.1", "known_error": "In our tests on 28 metals, its plasma frequencies missed the measured ones by 13% in the median and were mostly too high, most of all in the magnets Fe and FeSn, at 1.7 and 2.6 times the measured."}, "notes": ["BoltzTraP2 interpolated the bands from 276 irreducible k-points. The sums over the Fermi surface are at 300 K, without spin–orbit coupling. The plasma frequency is Drude's, unscreened. All electrons are taken to have one mean free path λ, which isn't calculated. Correlations that make electrons heavier are left out."], "structure": {"cell": {"a": 3.763, "b": 8.7, "c": 8.003}, "sites": [["Pt", "4c", 0, 0.2138, 0.25], ["Ga", "8f", 0, 0.362, 0.54], ["Al", "4c", 0, 0.9227, 0.25]], "relaxed_in": "r²SCAN", "starting_structure": "a calculated one from the Alexandria database"}, "values": {"plasma_frequency_eV": 5.38, "rms_fermi_velocity_1e5_m_per_s": 8.36, "resistivity_times_mean_free_path_1e-16_ohm_m2": 15.3, "lowest_plasma_frequency_eV": 4.69, "highest_plasma_frequency_eV": 6.19, "resistivity_times_mean_free_path_along_best_axis_1e-16_ohm_m2": 12.0, "resistivity_times_mean_free_path_along_worst_axis_1e-16_ohm_m2": 18.0}, "ground_state": {"method": "r²SCAN", "program": "dft", "energy_above_hull_meV_per_atom": 90, "magnetic_order": "none"}, "notes_on_the_results": {"notes": ["The plasma frequency is 6.19 eV along a, 5.13 along c and 4.69 along b, with a root mean square of 5.38. On their own k-mesh, these sums have 0.26 states per eV and atom at the Fermi level.", "The resistivity times λ is 12.0 × 10⁻¹⁶ Ω m² along a, 17.4 along c and 18.0 along b, with a harmonic mean of 15.3."]}, "run_times": {"this_property": ["r²SCAN single point with band energies (8 atoms, 384 k-points, bands at 118 k-points): 9 s on 4 vCPUs (AMD EPYC).", "r²SCAN single point with band energies, 2 runs (8 atoms, 384 k-points): 9 s (bands at 276 k-points) and 11 s (bands at 320 k-points) on 16 vCPUs (Intel Xeon).", "BoltzTraP2, band interpolation and Boltzmann transport, 2 runs (8 atoms, 4 bands): 14 s (276 irreducible k-points) and 15 s (118 irreducible k-points) on 4 vCPUs (AMD EPYC).", "Together these used 7.9 vCPU-minutes."]}}